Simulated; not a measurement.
{"material": "amorphous C₇₂Si₂₁H₇ at 1.979 g/cm³", "family": "covalent amorphous films", "design": {"base": "C", "second": "H", "second_percent": 7, "third": "Si", "third_percent": 21, "fourth": null, "fourth_percent": 0, "packing": 70}, "nominal_atomic_percent": {"C": 72.0, "H": 7.0, "Si": 21.0}, "method": "One cell of this glass, which learned potentials quenched from the melt and DFT then relaxed. One cell's values scatter about the glass's. Springs hindered gas molecules from forming while it was hot, and where there is Si they also hinder any O from bonding to C or H. The density is an input. So fast a quench leaves far more dangling bonds than a real film has, and the composition may really crystallise or unmix. VASP then calculated the cells in r²SCAN+rVV10 at one k-point, without spin. A cell counts as relaxed if no force is over 0.15 eV/Å. A learned potential proposes how the ions follow a strain or a field, and directions in which it slides are pinned. That can leave one cell's modulus a fifth too high. The moduli are Voigt's averages, an upper bound. Neighbours are counted within 0.4 Å of the sum of their covalent radii but not across four-membered rings, and their means are over the atoms other than hydrogen. The mean bond length averages each kind of bond's median, and leaves out bonds to hydrogen. The formation energy is from the elements' crystals and molecules, whose runs had their own cutoff and k-meshes, with no correction. The electrons' responses are plain r²SCAN's. The spectrum is of independent electrons on a finer mesh, with the empty bands raised by HSE06's shift. The index is at 633 nm, from ε∞ in a finite field, with that spectrum's dispersion. A defect's absorption can pull a cell's index below √ε∞.", "check_against_measurements": {"summary": "Against measurements on deposited films, at their measured densities, this method's mean error, and its root-mean-square error in a change, were: Young's modulus 15% high and 31% (9 cases, and 4 with no value); index 31% high and 76% (10 cases, and 7 with no value); dielectric constant κ 4% low and 23% (13 cases, and 1 with no value). Over amorphous materials of all sorts, they were 1% high and 2% for 50 bond lengths, and 1% high and 13% for 53 coordination numbers. The index did no better than predicting no change. No formation energy or thermal conductivity was compared.", "properties": {"Young's modulus": {"bar": "missed, with an error in a change of 31%, against a bar of 22% and 143% for predicting no change", "least_change_taken_as_resolved": "37%"}, "dielectric constant κ": {"bar": "missed, with an error in a change of 23%, against a bar of 15% and 40% for predicting no change", "least_change_taken_as_resolved": "27%"}, "mean bond length": {"bar": "missed, with an error in a change of 2.7% among films, against a bar of 2% and 22% for predicting no change", "least_change_taken_as_resolved": "4%"}, "mean coordination number": {"bar": "missed, with an error in a change of 13% (15% among films), against a bar of 10% and 69% for predicting no change", "least_change_taken_as_resolved": "17%"}}, "failed": {"refractive index": "an error in a change of 76%, against a bar of 3.5% and 18% for predicting no change"}}, "atoms_in_the_cell": {"C": 76, "H": 8, "Si": 22}, "density_g_per_cm3": 1.979, "youngs_modulus_gpa": 136.208, "mean_coordination": 3.245, "mean_bond_length_angstrom": 1.668, "formation_energy_ev_per_atom": 0.431, "pressure_gpa": 2.402, "bulk_modulus_gpa": 100.556, "shear_modulus_gpa": 53.447, "hse06_gap_between_levels_at_gamma_ev": 0.481, "failures": ["It gave no response to a field. Its ε∞ was very uneven or far too large, as a level in the gap can make it, and is left out."], "structure_from_the_learned_potential": {"cubic_cell_side_angstrom": 10.889, "positions_angstrom": {"C": [[5.025, 8.424, 4.788], [8.101, 9.068, 2.02], [1.315, 1.006, 2.164], [7.346, 5.982, 7.145], [0.013, 8.816, 10.422], [6.569, 8.746, 7.62], [7.953, 8.881, 3.352], [6.528, 0.833, 2.87], [4.082, 9.314, 4.946], [3.199, 1.87, 9.498], [3.571, 5.032, 1.848], [10.76, 6.531, 3.85], [1.496, 4.614, 5.288], [8.613, 5.458, 6.586], [3.798, 9.537, 8.596], [1.598, 6.838, 10.325], [0.176, 0.129, 7.343], [9.639, 9.077, 0.067], [1.604, 1.708, 4.438], [0.835, 10.149, 6.399], [2.222, 5.063, 1.709], [3.569, 1.474, 5.961], [10.01, 7.62, 3.407], [1.966, 0.937, 0.925], [0.907, 2.876, 8.945], [3.647, 2.608, 8.264], [8.518, 1.082, 1.175], [0.493, 9.51, 9.289], [1.173, 1.235, 10.716], [10.808, 1.182, 2.27], [8.622, 7.558, 5.353], [0.574, 7.529, 1.524], [10.702, 1.503, 7.118], [2.141, 1.099, 3.289], [4.477, 10.543, 8.154], [8.502, 0.641, 9.581], [1.634, 9.118, 6.771], [10.661, 2.284, 5.976], [0.228, 1.793, 4.621], [10.035, 0.904, 9.431], [7.807, 0.886, 10.777], [1.806, 1.876, 9.647], [0.794, 7.768, 0.185], [2.208, 3.532, 5.932], [9.968, 1.097, 1.097], [10.812, 10.644, 8.681], [0.128, 4.678, 5.395], [6.114, 0.635, 4.25], [0.618, 3.961, 9.975], [10.254, 1.426, 3.533], [5.788, 7.371, 4.918], [5.569, 0.807, 1.829], [10.307, 8.06, 2.11], [8.996, 4.091, 6.593], [10.652, 1.105, 10.77], [3.371, 0.909, 0.796], [4.012, 1.26, 10.493], [7.821, 10.876, 8.432], [2.499, 2.28, 5.443], [7.267, 9.701, 8.181], [8.832, 1.207, 3.642], [7.944, 1.081, 2.515], [10.489, 2.128, 8.466], [7.067, 0.696, 5.274], [9.324, 8.73, 1.365], [2.19, 7.132, 9.143], [3.501, 0.755, 3.209], [9.275, 6.361, 5.712], [4.165, 0.723, 1.989], [5.121, 0.685, 7.631], [4.111, 1.687, 7.199], [8.892, 8.11, 4.102], [10.371, 5.884, 4.987], [10.204, 3.671, 6.023], [3.981, 7.037, 7.019], [8.38, 0.95, 4.925]], "H": [[9.724, 2.89, 8.451], [8.914, 9.604, 10.359], [0.739, 10.407, 5.352], [7.308, 9.526, 1.444], [9.113, 0.911, 5.707], [9.891, 5.428, 0.73], [7.057, 9.228, 3.836], [4.085, 5.221, 2.795]], "Si": [[4.66, 6.011, 5.554], [4.764, 4.118, 8.724], [2.489, 6.144, 4.682], [3.111, 5.884, 8.186], [7.646, 3.074, 7.403], [6.03, 4.612, 6.832], [5.621, 7.096, 10.337], [7.053, 7.589, 6.259], [5.9, 1.316, 0.111], [7.926, 3.94, 9.603], [2.02, 8.864, 8.525], [1.307, 6.287, 2.712], [2.88, 8.159, 5.875], [7.085, 5.964, 9.0], [9.933, 4.365, 10.592], [4.936, 8.072, 8.324], [2.234, 3.726, 7.739], [4.34, 5.158, 0.141], [4.346, 0.287, 4.726], [1.888, 5.039, 10.776], [6.869, 0.906, 7.128], [6.009, 3.596, 10.748]]}}, "structure_relaxed_by_dft": {"cubic_cell_side_angstrom": 10.889, "positions_angstrom": {"C": [[5.062, 8.385, 4.758], [8.203, 9.157, 2.125], [1.279, 0.982, 2.138], [7.349, 5.939, 7.137], [0.076, 8.857, 10.494], [6.572, 8.717, 7.599], [8.059, 8.975, 3.467], [6.498, 0.842, 2.858], [4.14, 9.286, 4.975], [3.192, 1.888, 9.485], [3.562, 5.167, 1.863], [10.778, 6.524, 3.872], [1.474, 4.553, 5.27], [8.632, 5.425, 6.606], [3.767, 9.551, 8.637], [1.649, 6.874, 10.363], [0.175, 0.116, 7.33], [9.72, 9.143, 0.15], [1.568, 1.629, 4.427], [0.813, 10.122, 6.378], [2.21, 5.023, 1.722], [3.531, 1.388, 5.973], [10.094, 7.678, 3.493], [1.941, 0.955, 0.899], [0.89, 2.895, 8.901], [3.653, 2.601, 8.233], [8.478, 1.116, 1.162], [0.498, 9.508, 9.293], [1.151, 1.281, 10.695], [10.777, 1.19, 2.244], [8.684, 7.569, 5.425], [0.655, 7.581, 1.594], [10.669, 1.462, 7.103], [2.101, 1.034, 3.269], [4.476, 10.547, 8.211], [8.502, 0.624, 9.576], [1.642, 9.102, 6.75], [10.618, 2.246, 5.942], [0.198, 1.759, 4.6], [10.02, 0.903, 9.42], [7.784, 0.894, 10.76], [1.797, 1.917, 9.63], [0.882, 7.828, 0.25], [2.224, 3.479, 5.873], [9.94, 1.127, 1.075], [10.829, 10.634, 8.703], [0.096, 4.607, 5.323], [6.099, 0.644, 4.256], [0.599, 4.028, 9.901], [10.222, 1.409, 3.511], [5.832, 7.326, 4.879], [5.547, 0.791, 1.818], [10.407, 8.141, 2.195], [8.994, 4.071, 6.614], [10.622, 1.137, 10.755], [3.349, 0.917, 0.781], [4.003, 1.252, 10.47], [7.801, 10.834, 8.461], [2.442, 2.191, 5.442], [7.294, 9.655, 8.175], [8.808, 1.2, 3.628], [7.907, 1.121, 2.498], [10.476, 2.118, 8.444], [7.053, 0.684, 5.274], [9.419, 8.82, 1.469], [2.172, 7.116, 9.132], [3.466, 0.713, 3.188], [9.32, 6.36, 5.758], [4.13, 0.698, 1.972], [5.131, 0.692, 7.682], [4.089, 1.626, 7.19], [8.987, 8.176, 4.199], [10.378, 5.86, 4.998], [10.182, 3.61, 5.985], [3.982, 7.015, 7.009], [8.376, 0.897, 4.908]], "H": [[9.695, 2.87, 8.433], [8.982, 9.642, 10.433], [0.668, 10.351, 5.325], [7.398, 9.593, 1.545], [9.126, 0.777, 5.668], [9.87, 5.583, 0.593], [7.167, 9.331, 3.955], [4.044, 5.478, 2.796]], "Si": [[4.677, 6.017, 5.536], [4.749, 4.151, 8.683], [2.493, 6.102, 4.694], [3.093, 5.856, 8.164], [7.635, 3.059, 7.403], [6.019, 4.57, 6.787], [5.606, 7.144, 10.341], [7.072, 7.558, 6.262], [5.878, 1.274, 0.08], [7.878, 3.895, 9.61], [2.017, 8.854, 8.521], [1.326, 6.261, 2.738], [2.888, 8.118, 5.881], [6.96, 5.889, 8.975], [9.912, 4.497, 10.468], [4.912, 8.082, 8.291], [2.244, 3.713, 7.685], [4.315, 5.204, 0.144], [4.33, 0.242, 4.704], [1.898, 5.049, 10.778], [6.854, 0.899, 7.147], [5.937, 3.58, 10.729]]}}, "run_times": ["melt and quenches on learned NEPs in LAMMPS, and an anneal on PET-MAD-S 1.6, 6 runs (102 to 106 atoms): 3,799 to 5,670 s each on 4 vCPUs (AMD EPYC).", "r²SCAN+rVV10 relaxation in VASP, 6 runs (102 to 106 atoms): 407 to 1,480 s each on 16 vCPUs (AMD EPYC, Intel Xeon).", "r²SCAN response to a field in VASP, 2 runs (106 atoms): 1,440 to 3,222 s each on 16 vCPUs (AMD EPYC, Intel Xeon).", "a step, with no result, 2 runs: 7,847 to 11,331 s each on 16 vCPUs (AMD EPYC).", "r²SCAN+rVV10 force constants in VASP, 2 runs (106 atoms): 597 to 1,168 s each on 16 vCPUs (AMD EPYC).", "r²SCAN+rVV10 elastic constants in VASP, 6 runs (102 to 106 atoms): 700 to 1,260 s each on 16 vCPUs (AMD EPYC, Intel Xeon).", "HSE06 levels in VASP, 4 runs (102 to 106 atoms): 98 to 134 s each on 16 vCPUs (AMD EPYC, Intel Xeon).", "r²SCAN optical spectrum in VASP, 4 runs (102 to 106 atoms): 359 to 584 s each on 16 vCPUs (AMD EPYC, Intel Xeon).", "r²SCAN response to a field in VASP, with no result, 2 runs: 80 to 101 s each on 16 vCPUs (AMD EPYC)."]}